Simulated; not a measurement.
{"formula": "Cu2CdGeTeS3", "space_group": "Cm", "property": "point defect", "of": {"defect": "S on Te's site"}, "method": {"name": "HSE06 supercell at one k-point, with the atoms held where r²SCAN left them after a search in PBEsol, and corrected for its size", "program": "VASP 6.6.1, with our DFT code for the band gap and the permittivities, and pydefect 0.10.1 for the correction"}, "notes": ["Charges from +2 to −2 were calculated, in a supercell of 48 atoms whose images lie 10.4 Å apart. There, at one mean-value k-point, away from Γ, VASP relaxed 16 defect structures with PBEsol, and then, with r²SCAN, the best at each charge that the defect held. A relaxation stops, often at its first step in the second functional, once it is predicted to gain under 4 meV more in the first or 8 meV in the second, and that gain is counted. One that runs out of steps may have up to 50 meV left. The size correction (after Kumagai and Oba) uses a static permittivity of 11.2 to 11.7 by axis, from our DFT code's perturbation theory with r²SCAN. That functional gives this crystal a direct gap of only 0.50 eV, so the permittivity is a rough one, from a coarse k-mesh that avoids the points of high symmetry.", "An electron that might trap itself beside it wasn't sought. Only the nearest neighbours are listed, so longer bonds may be left out.", "The remaining notes are on the crystal's structure and ground state.", "r²SCAN puts Cu's and Ag's filled d levels too high, so such a compound's gap is typically 0.6 to 1.1 eV too narrow, and can close."], "structure": {"cell": {"a": 8.033, "b": 7.992, "c": 6.672, "beta": 125.58}, "sites": [["Cu", "4b", 0, 0.2234, 0], ["Cd", "2a", 0.4881, 0, 0.4547], ["Ge", "2a", 0.9656, 0, 0.4669], ["Te", "2a", 0.3575, 0, 0.7596], ["S", "2a", 0.8784, 0, 0.7346], ["S", "4b", 0.3474, 0.2754, 0.2073]], "relaxed_in": "r²SCAN", "starting_structure": "a calculated one from the Open Quantum Materials Database"}, "values": {"host_band_gap_eV": 1.2, "stable_charges": [0], "transition_levels": []}, "ground_state": {"method": "r²SCAN", "program": "our DFT code", "energy_above_hull_meV_per_atom": 41, "magnetic_order": "none"}, "notes_on_the_results": {"notes": ["VASP then ran HSE06 on two of the defect's structures and on the perfect cell, with the atoms held. Those are the states that were stable in r²SCAN or might become so, and the hybrid hasn't tested any other charge. The valence-band top is the perfect cell's highest level, moved by r²SCAN's step from its k-point to the true top, and the gap of 1.2 eV is HSE06's by our DFT code. These values leave out spin–orbit coupling, which hardly changes the ground state's gap.", "The defect is neutral at every Fermi level, with no level found in the gap. No positive state was found to be stable in the gap. No negative state was found to be stable in the gap.", "Counting from the valence-band top, the study from r²SCAN's energies, in the same gap, has no level in the gap.", "At a charge of 0, it has 1 Ge at 2.29 Å, 2 Cu at 2.35 Å and 1 Cd at 2.57 Å, where Te had 1 Ge at 2.56 Å, 2 Cu at 2.58 Å and 1 Cd at 2.78 Å."], "on_the_method": {"known_error": "This sort of defect wasn't checked systematically, but donors' levels deeper than 0.1 eV were 0.3 eV from measured ones on average, and anion vacancies' 0.5 eV."}}, "run_times": {"this_property": ["Our DFT code, r²SCAN single point (8 atoms, 60 k-points): 6 s on 4 vCPUs (AMD EPYC).", "Our DFT code, HSE06 single point with band energies (8 atoms, 80 k-points, bands at 1 k-point): 44 s on 16 vCPUs (AMD EPYC).", "Our DFT code, r²SCAN single point with band energies (8 atoms, 5×5×5 k-mesh, bands at 4 k-points): 11 s on 4 vCPUs (AMD EPYC).", "Our DFT code, r²SCAN DFPT permittivity and Born charges with their ground state (8 atoms, 48 k-points): 69 s on 16 vCPUs (AMD EPYC).", "Our DFT code, r²SCAN DFPT Γ-point phonons with their ground state (8 atoms, 48 k-points): 9.9 min on 16 vCPUs (AMD EPYC).", "pydefect, finite-size charge corrections, 16 runs: 1 to 3 s each on 4 vCPUs, summing to 31 s.", "Its runs, timed or not, include those on the perfect crystal, and the semilocal search for the defect's structures."]}}